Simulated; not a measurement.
{"material": "Ta₂Co on ZnO(10-10)", "family": "contacts to zinc oxide and gallium oxide", "design": {"semiconductor": "ZnO", "face": "(10-10)", "contact": "Ta2Co"}, "name": "Ta₂Co on ZnO(10-10)", "semiconductor": "ZnO", "semiconductor_face": "(10-10)", "contact": "Ta2Co", "contact_structure": "relaxed from COD 1524529", "contact_space_group": "I4/mcm", "spin": "none, so any magnetic order is left out", "terminating_element": null, "segregated_element": null, "method": "Periodic cells of alternating semiconductor and contact, each with two interfaces and its own orientation of the contact, which takes the strain. The learned potential PET-MAD chose each cell's endings and arrangement. Our DFT code then relaxed all but the semiconductor's middle in r²SCAN (PAW, 480 eV). A barrier joins r²SCAN's Fermi level to the bulk's HSE06 band edges through the electrostatic potential in that middle, with spin–orbit coupling in the valence edge. It and the interface energy are means of the cell's two interfaces. The interface energy is against the bulk semiconductor and the strained contact, whose strain energy is the learned potential's, at the chemical potentials given, which are in the middle of any range that is left free, and against the pure element for any added atoms. That with no reservoir has each cell at the potentials that favour it least, of those that the two crystals allow. A relaxation has settled once its forces are under 0.12 eV/Å and the next step promises under 0.03 eV, or once they are under 0.35 eV/Å and two steps have gained under 0.03 eV.", "check_against_measurements": {"summary": "This method failed its comparison with measurements on such contacts. Against published electron barriers of 28 contacts on ZnO and β-Ga₂O₃, it was 0.57 eV off (root mean square), and 0.28 eV too low on average. The difference between two contacts was 0.75 eV off, which is worse than the 0.25 eV of predicting none, as it makes barriers vary with the metal far more than measured ones do. Compounds and interface energies are unchecked. That comparison came before the search was made to favour stoichiometric faces, and a rerun of most of its cases was still worse than predicting none. The calculated gaps of ZnO and β-Ga₂O₃ are only 2.50 and 4.19 eV, against a measured 3.35 (as quoted in Allen's thesis, University of Canterbury, 2008) and 4.88 (as quoted by Mock et al., Physical Review B 96, 245205, 2017), so hole barriers are probably too low. So these values are this method's, and aren't known to be a real contact's.", "properties": {}}, "notes": ["every interface is clean and at 0 K; the search lets the outer 3 to 4 Å of each crystal mix, which for a reactive metal can take up most or all of the contact, as that may be only 11 Å thick", "the search is short and can miss the lowest arrangement, and the barriers have no image lowering or band bending", "the k-mesh is shifted to leave out the zone's centre, so states at a band's very edge aren't sampled; a negative barrier means that the Fermi level lies in the band, and its size is rough", "VASP supplied the band edges' small steps from the k-mesh to the true extrema, and the spin–orbit shift", "in choosing the cells, any more or less O than a stoichiometric face has was priced at whichever end of the semiconductor's range of chemical potentials favours it least"], "caution": "Some of these results are doubtful; see the notes after them.", "electron_barrier_eV": -0.51, "hole_barrier_eV": 3.01, "hse06_band_gap_eV": 2.5, "interface_energy_J_per_m2": -1.45, "interface_energy_with_no_reservoir_J_per_m2": 0.2, "values_are": "means over the cells", "cells_without_a_result": 0, "barrier_standard_error_eV": 0.48, "barrier_standard_error_is": "from the difference between a cell's two interfaces", "chemical_potentials_against_the_elements_eV": {"Zn": -1.64, "O": -1.64, "Ta": -0.14, "Co": -0.28}, "cells": [{"contact_face": "(100)", "contact_strains_percent": [6.5, 5.2], "area_angstrom2": 33.8, "formula": "Co8O32Ta19Zn28", "electron_barrier_eV": -0.51, "hole_barrier_eV": 3.01, "interface_energy_J_per_m2": -1.45, "rough_electron_barriers_at_the_semiconductors_upper_and_lower_faces_from_the_field_in_its_middle_eV": [-0.03, -1.0], "k_mesh": [6, 4, 1], "largest_force_eV_per_angstrom": 0.089, "relaxation_settled": true, "thickest_mixed_layer_angstrom": 1.9, "contact_atoms": 27, "contact_atoms_over_3.6_angstrom_from_the_semiconductors": 10, "structure_from_the_learned_potential": {"lattice_angstrom": [[0.0, 5.226, 0.0], [-6.478, 0.0, 0.0], [0.747, -2.208, 34.162]], "species": ["Ta", "Ta", "Co", "Co", "O", "Ta", "Ta", "Zn", "O", "Ta", "O", "Zn", "O", "Zn", "O", "Zn", "O", "Zn", "O", "O", "Zn", "Zn", "Zn", "O", "Zn", "O", "Zn", "O", "Zn", "O", "Zn", "O", "Zn", "O", "Zn", "O", "Zn", "O", "Zn", "O", "Zn", "O", "Zn", "O", "Zn", "O", "Zn", "O", "Zn", "O", "Zn", "O", "Zn", "O", "O", "Zn", "Zn", "O", "Zn", "O", "Zn", "O", "O", "Zn", "O", "Ta", "O", "O", "Ta", "Ta", "Ta", "Co", "Co", "Ta", "Ta", "Ta", "Ta", "Co", "Co", "Ta", "Ta", "Ta", "Ta", "Co", "Co", "Ta", "Ta"], "cartesian_positions_angstrom": [[-1.334, 0.182, -14.2], [-5.574, 2.853, -14.052], [-3.397, 4.19, -13.062], [-3.304, 1.505, -12.968], [-0.272, 4.194, -12.842], [-5.464, 0.467, -12.321], [-1.287, 2.569, -12.14], [-4.56, 2.976, -11.414], [-0.748, 0.894, -11.048], [-2.524, 0.003, -10.919], [-1.478, 3.583, -10.343], [-6.135, 3.189, -9.525], [-3.28, 0.595, -9.278], [-3.654, 2.557, -9.264], [-6.473, 3.205, -7.564], [-3.24, 5.13, -7.443], [-3.24, 3.166, -7.477], [-0.004, 5.066, -7.093], [-4.84, 0.597, -6.535], [-1.644, 0.593, -6.538], [-1.614, 2.562, -6.572], [-4.869, 2.564, -6.524], [-4.849, -0.014, -4.597], [-4.863, 3.239, -4.703], [-1.629, -0.022, -4.601], [-1.613, 3.23, -4.725], [0.0, 2.62, -3.74], [0.0, 0.64, -3.74], [-3.239, 2.62, -3.74], [-3.239, 0.64, -3.74], [-3.239, 0.008, -1.87], [-3.239, 3.253, -1.87], [0.0, 0.008, -1.87], [0.0, 3.253, -1.87], [-4.858, 2.62, -0.935], [-4.858, 0.64, -0.935], [-1.619, 2.62, -0.935], [-1.619, 0.64, -0.935], [-1.619, 0.008, 0.935], [-1.619, 3.253, 0.935], [-4.858, 0.008, 0.935], [-4.858, 3.253, 0.935], [-3.239, 2.62, 1.87], [-3.239, 0.64, 1.87], [0.0, 2.62, 1.87], [0.0, 0.64, 1.87], [0.0, 0.008, 3.74], [0.0, 3.253, 3.74], [-3.239, 0.008, 3.74], [-3.239, 3.253, 3.74], [-1.629, 2.6, 4.627], [-1.614, 0.62, 4.712], [-4.847, 2.609, 4.617], [-4.875, 0.631, 4.707], [-4.788, 3.269, 6.48], [-4.952, 5.231, 6.563], [-1.596, 5.197, 6.57], [-1.594, 3.219, 6.527], [-6.437, 2.502, 7.198], [-3.251, 0.692, 7.369], [-3.211, 2.673, 7.494], [-0.075, 0.497, 7.718], [-5.666, 2.45, 8.983], [-3.536, 0.216, 9.156], [-2.981, 3.389, 9.408], [-6.33, 0.872, 9.965], [-2.024, 1.084, 10.404], [-0.339, 4.228, 10.439], [-4.781, 3.42, 10.439], [-1.756, 2.958, 11.16], [-3.867, 0.773, 11.689], [-6.03, 1.975, 12.26], [-6.067, 4.588, 12.269], [-3.74, 3.276, 13.234], [-1.604, 0.671, 13.373], [-0.511, 3.278, 14.233], [-4.995, 0.639, 14.316], [-2.735, 1.962, 15.199], [-2.732, 4.574, 15.198], [-4.904, 3.271, 16.197], [-0.554, 0.645, 16.215], [-3.796, 0.649, 17.156], [-1.689, 3.267, 17.114], [-5.965, 4.579, 18.139], [-5.962, 1.95, 18.113], [-1.761, 0.607, 19.057], [-3.687, 3.286, 19.046]]}, "structure_relaxed_in_r2scan": {"lattice_angstrom": [[0.0, 5.226, 0.0], [-6.478, 0.0, 0.0], [0.721, -2.254, 34.173]], "species": ["Ta", "Ta", "Co", "Co", "O", "Ta", "Ta", "Zn", "O", "Ta", "O", "Zn", "O", "Zn", "O", "Zn", "O", "Zn", "O", "O", "Zn", "Zn", "Zn", "O", "Zn", "O", "Zn", "O", "Zn", "O", "Zn", "O", "Zn", "O", "Zn", "O", "Zn", "O", "Zn", "O", "Zn", "O", "Zn", "O", "Zn", "O", "Zn", "O", "Zn", "O", "Zn", "O", "Zn", "O", "O", "Zn", "Zn", "O", "Zn", "O", "Zn", "O", "O", "Zn", "O", "Ta", "O", "O", "Ta", "Ta", "Ta", "Co", "Co", "Ta", "Ta", "Ta", "Ta", "Co", "Co", "Ta", "Ta", "Ta", "Ta", "Co", "Co", "Ta", "Ta"], "cartesian_positions_angstrom": [[-1.369, 0.268, -14.214], [-5.628, 2.911, -14.11], [-3.392, 4.215, -13.019], [-3.248, 1.547, -12.938], [-0.309, 4.278, -12.854], [-5.401, 0.47, -12.428], [-1.25, 2.627, -12.108], [-4.583, 2.95, -11.445], [-0.696, 0.95, -11.092], [-2.46, 0.053, -10.968], [-1.407, 3.65, -10.351], [-6.128, 3.146, -9.52], [-3.207, 0.571, -9.3], [-3.718, 2.488, -9.272], [-6.486, 3.207, -7.57], [-3.236, 5.107, -7.465], [-3.255, 3.15, -7.503], [-0.006, 5.09, -7.156], [-4.837, 0.593, -6.551], [-1.647, 0.587, -6.544], [-1.627, 2.559, -6.583], [-4.88, 2.568, -6.528], [-4.848, -0.009, -4.622], [-4.863, 3.241, -4.696], [-1.63, -0.021, -4.622], [-1.616, 3.228, -4.721], [0.0, 2.62, -3.74], [0.0, 0.64, -3.74], [-3.239, 2.62, -3.74], [-3.239, 0.64, -3.74], [-3.239, 0.008, -1.87], [-3.239, 3.253, -1.87], [0.0, 0.008, -1.87], [0.0, 3.253, -1.87], [-4.858, 2.62, -0.935], [-4.858, 0.64, -0.935], [-1.619, 2.62, -0.935], [-1.619, 0.64, -0.935], [-1.619, 0.008, 0.935], [-1.619, 3.253, 0.935], [-4.858, 0.008, 0.935], [-4.858, 3.253, 0.935], [-3.239, 2.62, 1.87], [-3.239, 0.64, 1.87], [0.0, 2.62, 1.87], [0.0, 0.64, 1.87], [0.0, 0.008, 3.74], [0.0, 3.253, 3.74], [-3.239, 0.008, 3.74], [-3.239, 3.253, 3.74], [-1.629, 2.601, 4.641], [-1.614, 0.622, 4.701], [-4.846, 2.61, 4.633], [-4.874, 0.634, 4.697], [-4.796, 3.276, 6.483], [-4.955, 5.238, 6.575], [-1.608, 5.207, 6.577], [-1.603, 3.226, 6.53], [-6.448, 2.525, 7.236], [-3.26, 0.698, 7.372], [-3.221, 2.672, 7.515], [-0.075, 0.526, 7.667], [-5.655, 2.442, 8.995], [-3.532, 0.218, 9.179], [-2.979, 3.392, 9.408], [-6.355, 0.879, 10.0], [-1.912, 1.143, 10.335], [-0.338, 4.22, 10.399], [-4.751, 3.361, 10.47], [-1.734, 3.002, 11.186], [-3.836, 0.775, 11.715], [-6.058, 1.99, 12.269], [-6.024, 4.617, 12.249], [-3.738, 3.258, 13.251], [-1.597, 0.686, 13.4], [-0.48, 3.277, 14.272], [-4.98, 0.623, 14.29], [-2.73, 1.961, 15.23], [-2.714, 4.568, 15.213], [-4.895, 3.278, 16.189], [-0.541, 0.626, 16.173], [-3.825, 0.659, 17.172], [-1.688, 3.242, 17.138], [-5.978, 4.576, 18.132], [-5.988, 1.957, 18.097], [-1.787, 0.64, 19.053], [-3.721, 3.286, 19.04]]}}], "notes_on_the_results": {"notes": ["in cell 1 one or more of the contact's atoms have at least four O neighbours, as in their oxide, which the mixed layer's thickness can miss; the barrier is that of this reacted interface", "in cell 1 the two interfaces together hold much more O than the semiconductor's formula gives, as the search could add and remove atoms; a real contact with less O to draw on could have another barrier", "at electron barriers under 0.37 eV the Fermi level is inside r²SCAN's own conduction band, whose electrons may hold the barrier up", "in its cell the two crystals have mixed, so the interface isn't abrupt: the barrier there is that of the mixed layer found, and not of the contact's own crystal and face, and the interface energy includes the heat of that reaction, as far as this thin cell and short search let it go", "the search could add or remove atoms at the chemical potentials given, as if from a reservoir, and the interface energy includes what that gained; had the two crystals been their only source, with pure elements left over, the same cells would give 0.20 J/m², or less if those elements reacted in turn"]}, "run_times": ["structure search with the learned potential PET-MAD (87 atoms): 400 s on 16 vCPUs (AMD EPYC).", "r²SCAN relaxation in our DFT code (87 atoms): 218 s on 16 vCPUs (AMD EPYC).", "r²SCAN single point in our DFT code (87 atoms): 212 s on 16 vCPUs (AMD EPYC)."]}